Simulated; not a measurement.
{"formula": "Li10N3Br", "space_group": "P-6m2", "property": "surface energy and band edges", "of": {"face": "(1 0 -1 0)", "terminations": ["2 Li, with LiN at 0.96 Å beneath it as cut", "Li, with Li at 0.70 Å and Li2N2 at 1.01 Å beneath it as cut"]}, "method": {"name": "r²SCAN on a slab", "program": "dft"}, "notes": ["The slab's two sides differ, so its energy and stress are their means, and any pair of numbers is in the order of the terminations.", "The slab is bare and stoichiometric. A learned potential (PET-OMat) chose its cut.", "The remaining notes are on the crystal's structure and ground state.", "The gap in r²SCAN is typically 20 to 30% too narrow, by our tests."], "caution": "Some of these results are doubtful; see the notes after them.", "structure": {"cell": {"a": 7.363, "c": 3.846}, "sites": [["Li", "1a", 0, 0, 0], ["Li", "3j", 0.1653, 0.8347, 0], ["Li", "3j", 0.5547, 0.4453, 0], ["Li", "3k", 0.8415, 0.1585, 0.5], ["N", "3j", 0.8419, 0.1581, 0], ["Br", "1d", "1/3", "2/3", 0.5]], "relaxed_in": "r²SCAN", "starting_structure": "a calculated one from the Materials Project", "slab": {"atoms": 42, "thickness_A": 19.1, "surface_cell": {"a": 3.85, "b": 7.36, "gamma": 90.0}}}, "values": {"mean_surface_energy_J_per_m2": null, "ionisation_energy_eV": null, "electron_affinity_eV": null}, "ground_state": {"method": "r²SCAN", "program": "dft", "energy_above_hull_meV_per_atom": 0, "magnetic_order": "none"}, "notes_on_the_results": {"notes": ["Those differ slightly, which adds to the error of any difference between the runs, and can by itself fail a check.", "As cut, the slab has an electric field inside, from a polar cut or from charge that passes between its sides, and it wasn't relaxed. Another termination of this face needn't have one. Such a field tilts a slab's levels, and makes its energy depend on its thickness. So its figures are unreliable, and none is given as a value.", "The cut breaks 10.6 Li–N (2.02 to 2.06 Å) bonds per nm², besides 7.1 Li–Br (3.42 Å) contacts, for the two new faces together."], "on_the_method": {"known_error": "None applies, since it gives no value."}}, "run_times": {"this_property": ["The learned potential PET-OMat, first guess at the structure, which DFT may not use (14 atoms): 9 s on 4 vCPUs (Intel Xeon).", "The learned potential PET-OMat, screening and relaxations of candidate slabs, 6 runs (at most 128 atoms): from 87 s (1 face) to 6.9 min (10 faces) on 16 vCPUs, summing to 17 min.", "r²SCAN single point (42 atoms, 18 k-points, cell with vacuum): 95 s on 4 vCPUs (Intel Xeon).", "r²SCAN single point (42 atoms, 120 k-points, cell with vacuum): 66 s on 16 vCPUs (AMD EPYC).", "r²SCAN single point, 8 runs: from 6 s (14 atoms, 63 k-points) to 25 s (28 atoms, 48 k-points) on 4 vCPUs (Intel Xeon), summing to 1.9 min.", "r²SCAN single point, 26 runs: from 7 s (14 atoms, 1,088 k-points) to 4.5 min (168 atoms, 35 k-points, cell with vacuum) on 16 vCPUs, summing to 27 min.", "r²SCAN single point with band energies (14 atoms, 54 k-points, bands at 1 k-point): 6 s on 4 vCPUs (Intel Xeon).", "HSE06 single point (14 atoms, 54 k-points): 8 s on 16 vCPUs (AMD EPYC).", "Together these used 12 vCPU-hours.", "These runs were for 10 cuts of its faces together."]}}